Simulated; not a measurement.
{"formula": "Cu2UBr6", "space_group": "C2/c", "property": "magnetic ground state among collinear orders", "method": {"name": "r²SCAN+rVV10", "program": "dft", "known_error": "On compounds of Ce, Yb and the actinides in our tests, it told rightly whether a magnet has a net moment or is an antiferromagnet in 29 of 41, and gave moments to 30 of 43 that have no magnetic order. Its competing phases and elements may have used any of our builds. Put on one zero, their energies agreed within 0.13 meV per atom in nine of ten, but about one magnetic run in fifty ended in another state."}, "notes": ["The moments are spins alone, and a site's is that within a sphere whose radius is about 0.4 of its atom's shortest bond.", "The values with spin–orbit coupling rest on a further run, with no atom moved and the spins started along c. All the others leave it out. A small change in an actinide's spin doesn't show that the coupling matters little.", "A partly filled 5f shell has several states in r²SCAN, and a calculation can end in one that is up to 0.1 eV per atom above the lowest, with another gap and another ranking of the magnetic orders.", "The moments on uranium are the spins alone, without the orbital moment, which opposes the spin and is usually as large or larger. The real moments on uranium, and their order, may be quite different, or they may vanish.", "r²SCAN puts the filled 5f levels of uranium too high and the empty ones too low, so the real gap may be much wider than r²SCAN's, as it was by 1.5 to 2 eV in our tests of three dioxides.", "With spin–orbit coupling a gap in r²SCAN+rVV10 is usually too narrow, so it needn't be nearer the real one than the gap without."], "caution": "Some of these results are doubtful; see the notes after them.", "values": {"magnetic_order": "antiferromagnetic", "kind_of_order_is_decided_in_this_method": true, "net_moment_μB_per_formula_unit": 0.0, "site_moments_μB": {"U": [1.99, -1.99]}, "with_spin_orbit": {"sizes_of_spin_moments_μB": {"U": 1.87}}, "without_it_on_the_same_k_points": {"sizes_of_spin_moments_μB": {"U": 1.99}}, "list_of_orders": [{"order": "the ground state's order (spins opposed in all of the U–U pairs at 6.53 Å, all at 6.77 Å and half at 6.82 Å)", "energy_meV_per_magnetic_atom": -17.4}, {"order": "spins opposed in half of the U–U pairs at 6.53 Å, all at 6.77 Å and half at 6.82 Å", "energy_meV_per_magnetic_atom": -17.3}, {"order": "spins opposed in none of the U–U pairs at 6.53 Å, all at 6.77 Å and half at 6.82 Å", "energy_meV_per_magnetic_atom": -17.3}, {"order": "spins opposed in half of the U–U pairs at 6.53 Å, none at 6.77 Å and half at 6.82 Å", "energy_meV_per_magnetic_atom": -14.0}, {"order": "parallel spins", "energy_meV_per_magnetic_atom": 0}]}, "structure": {"cell": {"a": 14.474, "b": 11.937, "c": 6.763, "beta": 116.12}, "sites": [["Cu", "8f", 0.2214, 0.1489, 0.0641], ["U", "4e", 0, 0.7503, 0.25], ["Br", "8f", 0.1181, 0.421, 0.6862], ["Br", "8f", 0.1272, 0.0846, 0.7011], ["Br", "8f", 0.1254, 0.2543, 0.2025]], "relaxed_in": "r²SCAN+rVV10", "starting_structure": "a guess, made by putting other elements into another crystal's structure, and relaxing or resizing it with learned potentials"}, "ground_state": {"method": "r²SCAN+rVV10", "program": "dft", "energy_above_hull_meV_per_atom": 0}, "notes_on_the_results": {"notes": ["By their coarse meshes of k-points, the list's energies can be several meV off.", "Spins are opposed in all of the U–U pairs at 6.50 Å and in all at 6.76 Å. The spins form alternating (111) layers, 4.4 Å apart. With its spins parallel, the net moment is 2.00 μB per formula unit, which counts the spin outside the spheres too.", "This is the lowest state found from ten collinear starts. The list's distances and energies, per U, are from rougher runs with fewer k-points, on the structure relaxed from parallel spins. With the two compared states relaxed and with the full k-points, this state lies 17.0 meV per U below parallel spins. The list leaves out further states, from −7.4 up.", "In its magnetic order, a distortion strains the crystal by up to 0.3% and shifts atoms by up to 0.02 Å, which is averaged out in the structure that is given.", "The ground state's band edges weren't searched for again with spin–orbit coupling, so its gap with that may be too wide."]}}